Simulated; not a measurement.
{"formula": "NaGaCr2O8", "space_group": "C2/m", "property": "band gap under pressure", "method": {"name": "r²SCAN, from cells of slightly less and more volume with the shape and atoms relaxed, at 0 K", "program": "dft", "known_error": "In our tests of r²SCAN on nine mostly stiff crystals without moments, the gap's dE/d ln V was on average 1.0 eV from the measured one and its dE/dP 7 meV per GPa, though a soft crystal's error per GPa can be many times that."}, "notes": ["The remaining notes are on the crystal's structure and ground state.", "The gap in r²SCAN is typically 20 to 30% too narrow, by our tests."], "caution": "Some of these results are doubtful; see the notes after them.", "values": {"gap_slope_with_pressure_meV_per_GPa": 9.1, "gap_slope_with_log_volume_eV": -0.34, "least_direct_gap_slope_with_log_volume_eV": -0.08, "hydrostatic_bulk_modulus_GPa": 37.1}, "structure": {"cell": {"a": 8.435, "b": 5.461, "c": 6.819, "beta": 90.57}, "sites": [["Na", "2a", 0, 0, 0], ["Ga", "2c", 0, 0, 0.5], ["Cr", "4i", 0.3624, 0, 0.7254], ["O", "4i", 0.2295, 0, 0.5501], ["O", "4i", 0.281, 0, 0.934], ["O", "8j", 0.026, 0.2474, 0.294]], "relaxed_in": "r²SCAN", "starting_structure": "a calculated one from the Materials Cloud three-dimensional crystals database, as copied in the data set Massive Atomic Diversity"}, "ground_state": {"method": "r²SCAN", "program": "dft", "energy_above_hull_meV_per_atom": 0, "band_gap_eV": 2.49, "magnetic_order": "none"}, "notes_on_the_results": {"notes": ["With 2% less and more volume (steps of 0.02 in ln V), and the shape and atoms relaxed, the pressure changes by +0.80 and −0.69 GPa, which is a bulk modulus of 37.1 GPa. Each 1% of volume changes a by 0.39%, b by 0.03% and c by 0.58%, and the angles too.", "The r²SCAN gap changes by +7 meV when squeezed and by −6 meV when stretched, so dE/d ln V is −0.34 eV and dE/dP is 9.1 meV per GPa.", "The least direct gap changes by +2 meV when squeezed and by −1 meV when stretched, so its dE/d ln V is −0.08 eV and its dE/dP is 2.0 meV per GPa.", "A slope of under 1 eV in the volume is within the method's error, so even its sign is unsure."]}, "run_times": {"this_property": ["r²SCAN relaxation in a fixed cell, 9 runs (12 atoms, 240 k-points): from 10 s (1 step) to 19 s (6 steps) on 16 vCPUs (AMD EPYC), summing to 2.1 min.", "r²SCAN single point with band energies, 3 runs (12 atoms, 60 k-points, bands at 80 k-points): 12 to 17 s each on 4 vCPUs (AMD EPYC), summing to 41 s.", "Together these used 36 vCPU-minutes."]}}